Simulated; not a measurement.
{"step": "CH3C(O)O* → CH2C(O)O* + H*", "face": "Ni(111)", "about": "Part of a network of reactions for the thermal atomic layer deposition of Ni on itself. The slab was cut from the crystal at rev-vdW-DF2's lattice (a = 3.497 Å), and is 6.1 Å thick, with its lowest 50% of atoms held. It's a magnet in rev-vdW-DF2, with up to 0.7 μB on an atom, and the learned potentials that proposed its structures take no spin. In rev-vdW-DF2's tests of this slab with Cl, CO and an adatom, a finer k-mesh than the energies' moved an energy of adsorption by up to 0.01 eV (0.8%), a wider cell (where the site was the same) by 0.007 eV (0.4%), and more held layers by 0.01 eV (0.6%), where the percentages are of those energies' mean size. r²SCAN+rVV10 makes the clean slab a stronger magnet than rev-vdW-DF2 does (0.81 μB an atom against 0.65), and can stand apart on it: counted from CH₄ and H₂, it puts a C atom 0.48 eV higher, against at most 0.13 on the pure metals without spin.", "method": "Plane-wave PAW DFT in our DFT code. rev-vdW-DF2 made the structures and vibrations, from starts that learned potentials proposed, and r²SCAN+rVV10, optB88-vdW and RPBE are single points on those structures. optB88-vdW is close kin to rev-vdW-DF2, so their agreement shows little, and RPBE has no dispersion, so it binds large fragments too weakly. A star marks what is adsorbed. Each fragment is alone in its cell on a clean face, where a film that grows is crowded and rough. Energies are electronic, with no zero-point energy unless they say so. The slab is Ni64, with its lowest 32 atoms held, in a cell of 0.85 nm² by 22.5 Å, with a dipole correction. Its k-mesh is 2×2 shifted for structures and 3×3 shifted for energies, which are extrapolated from a Gaussian smearing of 0.2 eV. Each energy had a search for lower electronic states. rev-vdW-DF2's also tested for a magnet, and the other methods have spin only where it found one. Wavenumbers are with the slab held still, so by the reduced mass the stretch of a bond to one of its atoms is too low, by up to about half where that atom is much the lighter. Reactants and products are each at their lowest found, and apart, from runs that aren't among those timed here. Atoms count as bonded within 1.22 times the sum of their covalent radii plus 0.1 Å, and hollows of different stacking aren't told apart.", "search": "The learned potential PET-MAD began 18 scans and 40 guesses with the bonds half made, and refined the lowest, which it also tried at 24 other places. Another learned potential climbed from 32 copies of the lowest tops. DFT tried 3 of the lowest paths, and a lower one may exist. Moves between sites and conformers are taken to be faster than the step. One calculator jumped between all these structures, which is the likely cause of any warning on its trajectory's energy.", "known_errors": ["Against 15 barriers of small molecules on Ru, Rh, Ir and NiAl, derived from measurements (three are those of functionals that match molecular beams, one of them RPBE), the mean absolute error was 0.41 eV (46% of the mean size) in rev-vdW-DF2, 0.50 (55%) in r²SCAN+rVV10, 0.35 (39%) in optB88-vdW and 0.16 (18%) in RPBE. On average rev-vdW-DF2 put the 7 from the gas 0.56 eV (77%) too low, the 5 splittings on the surface 0.29 eV (31%) too low and the 3 recombinations 0.28 eV (22%) too high. In rev-vdW-DF2, 29 differences between them of over 0.2 eV (0.87 on average) were 58% off, and 86% had the right sign. So rev-vdW-DF2 missed our pass mark (0.2 eV and 25%, with differences under 50% off and 85% right in sign). RPBE met it. Trends between faces are barely tested. No measured case had a halogen, a precursor or a large ligand, or was on Mo or a silicide.", "A random 162 steps were searched again on PET-MAD alone, about three times as hard and from another seed. In rev-vdW-DF2 its top was over 0.1 eV lower (about 14% of a typical barrier) in 24, and that much higher in 11. Only 10 of the lower ones were converged saddles that lead to the products, and those were at most 0.5 eV lower.", "As a test of the program alone, VASP made r²SCAN+rVV10 single points on the same structures for 1099 steps of smaller fragments without spin. Its barriers differed from our DFT code's by a mean 0.004 eV (0.6% of their mean size), and by at most 0.03."], "outcome": "The top is a saddle that was converged on DFT's forces, with a negative curvature along its mode. DFT relaxations from its two sides gave the structures before and after it. Those could stop at 0.05 eV/Å, so either may be a shelf and no true minimum.", "top_above_the_reactants_eV": {"rev-vdW-DF2": 1.21, "r²SCAN+rVV10": 1.25, "optB88-vdW": 1.32, "RPBE": 1.66, "range": "0.45 eV, 33% of their mean size (0.11 eV without RPBE)"}, "reaction_energy_eV": {"rev-vdW-DF2": 0.57, "r²SCAN+rVV10": 0.45, "optB88-vdW": 0.69, "RPBE": 1.15, "range": "0.70 eV, 98% of their mean size (0.24 eV without RPBE)", "signs": "agree"}, "rates": {"about": "By transition-state theory, at kT/h over the highest in free energy of the top and the two sides, with no tunnelling, diffusion or count of equivalent paths. Where two fragments meet, a constant is per site, and is to be multiplied by both coverages. The adsorbate's atoms vibrate harmonically on a rigid slab, with imaginary modes and those under 50 cm⁻¹ raised to that, which understates the entropy of what is loosely bound.", "°C": [200, 300, 400], "forward": {"rev-vdW-DF2_zero_point_change_to_the_top_eV": -0.19, "rev-vdW-DF2_prefactor_over_the_top_at_300_°C_per_s": "5.7e+11", "log10_rate_constant_per_s": {"rev-vdW-DF2": [0.8, 2.8, 4.2], "r²SCAN+rVV10": [0.4, 2.5, 3.9], "optB88-vdW": [-0.4, 1.8, 3.3], "RPBE": [-3.9, -1.1, 0.8], "range": [4.7, 3.9, 3.4], "range_without_RPBE": [1.2, 1.0, 0.9]}}, "backward": {"rev-vdW-DF2_zero_point_change_to_the_top_eV": -0.03, "rev-vdW-DF2_prefactor_over_the_top_at_300_°C_per_s": "2.4e+13", "log10_rate_constant_per_s": {"rev-vdW-DF2": [6.8, 8.0, 8.9], "r²SCAN+rVV10": [5.2, 6.7, 7.8], "optB88-vdW": [6.9, 8.1, 8.9], "RPBE": [8.3, 9.3, 9.9], "range": [3.1, 2.6, 2.1], "range_without_RPBE": [1.7, 1.4, 1.1]}}}, "in_rev-vdW-DF2": {"apart": {"CH3C(O)O*": "O to 1 Ni (×2)", "CH2C(O)O*": "C to 1 Ni (×2); O to 2 Ni; O to 1 Ni", "H*": "H to 3 Ni"}, "along_the_path": {"before": {"eV_against_the_top_on_the_structures_mesh": -1.21, "parting_C1–H4_Å": 1.1, "bonded": "O to 1 Ni (×2)"}, "top": {"eV_against_the_top_on_the_structures_mesh": 0.0, "parting_C1–H4_Å": 1.53, "bonded": "C to 1 Ni (×2); H to 1 Ni; O to 1 Ni (×2)"}, "after": {"eV_against_the_top_on_the_structures_mesh": -0.46, "parting_C1–H4_Å": 2.58, "bonded": "C to 1 Ni (×2); H to 3 Ni; O to 2 Ni; O to 1 Ni"}}, "at_the_top": {"bonds_to_the_slab_Å": {"C1–Ni(s)": [2.15], "H4–Ni(s)": [1.6], "C5–Ni(s)": [2.23], "O6–Ni(s)": [1.91], "O7–Ni(s)": [1.92]}, "own_bonds_Å": {"C1–H2": 1.09, "C1–H3": 1.09, "C1–C5": 1.47, "C5–O6": 1.31, "C5–O7": 1.31}, "bader_charge_e": -0.84, "bader_charges_e": {"C1": -0.11, "H2": 0.07, "H3": 0.07, "H4": -0.07, "C5": 1.35, "O6": -1.07, "O7": -1.07}, "work_function_eV": {"clean": 5.33, "with_it": 5.18}, "d_band_centre_of_the_bonded_atoms_when_clean_eV": -1.46, "moment_of_the_cell_μB": {"clean": 41.45, "with_it": 41.09}, "largest_move_of_a_slab_atom_Å": 0.17, "wavenumbers_cm-1": "841i 79 94 117 301 316 348 369 456 585 649 874 891 1034 1046 1224 1292 1398 1488 3016 3103", "structure_Å": "C1 0.00 0.00 2.31; H2 -0.77 0.63 2.75; H3 0.11 -0.98 2.78; H4 -0.89 -0.53 1.18; C5 1.27 0.69 2.03; O6 1.28 1.99 1.96; O7 2.36 -0.02 1.95; Ni(s) 0.19 0.08 0.17; Ni(s) 1.46 2.30 0.08; Ni(s) 2.76 0.05 0.07"}}, "run_times": ["a search for a fragment's poses with the learned potential PET-MAD (71 atoms): 480 s on 16 vCPUs (Intel Xeon).", "a search for a step's saddles with the learned potential PET-MAD (71 atoms): 1,165 s on 16 vCPUs (AMD EPYC).", "rev-vdW-DF2 search for a saddle and its ends in our DFT code, with the learned potential PET-MAD choosing the steps (71 atoms): 1,485 s on 16 vCPUs (AMD EPYC).", "rev-vdW-DF2 relaxation of a slab in our DFT code (64 atoms): 78 s on 16 vCPUs (AMD EPYC).", "rev-vdW-DF2 single point on a slab in our DFT code, with a search for lower electronic states, 3 runs (64 to 71 atoms): 145 to 168 s each on 16 vCPUs (AMD EPYC, Intel Xeon).", "r²SCAN+rVV10 single point on a slab in our DFT code, with a search for lower electronic states, 2 runs (64 to 71 atoms): 447 to 550 s each on 16 vCPUs (AMD EPYC, Intel Xeon).", "optB88-vdW single point on a slab in our DFT code, with a search for lower electronic states, 2 runs (64 to 71 atoms): 158 to 186 s each on 16 vCPUs (AMD EPYC).", "RPBE single point on a slab in our DFT code, with a search for lower electronic states, 2 runs (64 to 71 atoms): 200 to 316 s each on 16 vCPUs (Intel Xeon).", "searches for saddles and their ends with a learned potential, and not DFT (71 atoms): 33 s on one shared H100.", "rev-vdW-DF2 force constants of an adsorbate by finite differences in our DFT code, 2 runs (71 atoms): 503 to 1,657 s each on 16 vCPUs (Intel Xeon)."]}